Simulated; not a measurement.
{"property": "adsorption energy", "adsorbate": "Ru(dmbd)(CO)3", "adsorbate_name": "tricarbonyl(2,3-dimethylbutadiene)ruthenium", "adsorbate_formula": "C9H10O3Ru", "surface": "bare TiN(100)", "series": ["Adsorption of compounds of Ru on bare TiN(100), changing the ligands", "Adsorption of Ru(dmbd)(CO)3 on the metals, nitrides and oxides that meet in selective deposition, changing the surface"], "definition": "The energy of the slab with one adsorbate, less those of the relaxed clean slab and the free adsorbate, so that a negative one means binding. It has no zero-point, thermal or spin–orbit term.", "method": "Plane-wave PAW DFT in our DFT code, with a dipole correction and Gaussian smearing of 0.2 eV, extrapolated to none. r²SCAN+rVV10 relaxed the slabs at a cutoff of 570 eV with a shifted 2×2 mesh, and their energies are single points with a Γ-centred 3×3 mesh. rev-vdW-DF2 and vdW-DF2 each relaxed the lowest structure and its references again, with no search of its own (so a looser form may be lower in it) and with the slab scaled to its own lattice, at 510 eV (570 for vdW-DF2). VASP 6.6.1 repeated the main single points at 600 eV, from two starts of the spins and with a free moment. Its slabs had real-space projectors, and each of their starts began with a rough run in RPBE. In at least one of VASP's single points the second start didn't finish, so the first was taken. The free adsorbate is in a box, at Γ with 0.01 eV of smearing, relaxed from a conformer that the learned potential OrbMol chose. Our DFT code's cutoffs are the middle of a smooth edge, and its single points have its search for lower electronic states. The slab's runs have no spin, and that with the adsorbate was tested for a magnetic state.", "slab": "The slab was cut from the bulk crystal, with 4 atomic layers. The lowest 2 are held at the bulk's places. Its cell has 52 Ti and 52 N, and one adsorbate on one side, which is 0.86 per nm².", "search": "The learned potential PET-MAD with D3 and another learned potential proposed poses from 240 starts and 48 further moves. DFT took a few steps in 14 trials, and went on to relax 3. The search was for the whole molecule, and didn't look for its reactions, whose products may lie much lower. A further search with PET-MAD, from 80 more starts, let the molecule's ligands slip on its metal, and DFT's trials include its best whole poses. Starts were put in contact, so a barrier may lie between the gas and a structure here.", "known_errors": "Against 5 measured energies of small molecules on RuO₂, IrO₂ and TiN, r²SCAN+rVV10 failed our check. It missed them by 0.47 eV on average (41% of their mean), mostly binding too strongly. The other methods' errors in the energies were 31% in rev-vdW-DF2, 17% in vdW-DF2 and 36% in RPBE. None of those adsorbates had Ru. Against the RPA on its own structures, on Cu, Ru, Mo and TiN, r²SCAN+rVV10 bound molecules more strongly by 0.42 eV on average (44%, in 38 cases), and atoms and radicals by 0.45 eV (12%, in 17). rev-vdW-DF2 did so by 21% and 13%. In 70 random cases, two searches that were at least as thorough as this one differed by over 0.05 eV in five (by up to 1.2 eV, or about 50%), and in a sixth only one of them found a minimum with the molecule whole. So a lower structure is missed in a few per cent or more. In 25 cases, 1.3 to 2 times the area moved the energy by 0.02 eV on average (1%), and 0.19 at most. On ten metallic faces two more held layers moved CO's and O's energies by 0.06 eV on average (2%), and by 0.13 at most. ", "adsorption_energy_eV": {"r²SCAN+rVV10": -1.79, "rev-vdW-DF2": -1.27, "vdW-DF2": -1.03, "r²SCAN+rVV10 in VASP": -1.82}, "agreement": "The 3 functionals agree on the sign. They span 0.76 eV, or 42% of r²SCAN+rVV10's value.", "log10_of_the_desorption_rate_per_s": {"about": "Only an estimate, which takes the binding energy for the barrier. Its prefactor of 1e16 per second is assumed, and could be off by two or three powers of ten. Each 0.1 eV of error in the energy is about another, and r²SCAN+rVV10 mostly binds too strongly, so the true rate is probably higher, and may lie outside the range. A reaction may come first.", "150 °C": {"r²SCAN+rVV10": -5, "range_over_the_functionals": [-5, 4]}, "300 °C": {"r²SCAN+rVV10": 0, "range_over_the_functionals": [0, 7]}}, "in_r²SCAN+rVV10": {"geometry": {"about": "A bond here is a distance within 0.4 Å of the sum of two covalent radii, or 0.3 Å with H.", "binding": "3 of its O are each bonded to 1 Ti of the surface; 2 of its C are each bonded to 1 Ti of the surface.", "bonds_to_the_surface": {"adsorbate O (which had bonds to 1 C) to surface Ti (which had 5 N among its neighbours)": {"ang": [2.14, 2.15, 2.5], "bond_index_ICOBI": [0.29, 0.29, 0.13]}, "adsorbate C (which had bonds to 1 O and 1 Ru) to surface Ti (which had 5 N among its neighbours)": {"ang": [2.29, 2.3], "bond_index_ICOBI": [0.47, 0.47]}}, "height_of_its_lowest_C_over_the_outermost_N_and_Ti_ang": 2.12, "its_most_changed_bonds_free_and_adsorbed_ang": {"C–O": [[1.147, 1.219], [1.146, 1.218], [1.144, 1.17]], "Ru–C": [[2.202, 2.242], [2.203, 2.243], [1.914, 1.882], [2.213, 2.231]], "C–C": [[1.438, 1.427], [1.438, 1.427], [1.425, 1.435], [1.499, 1.501]]}, "largest_move_in_the_slab_but_for_H_ang": {"Ti": 0.46}, "shortest_distance_to_its_periodic_images_ang": 5.13}, "parts_of_the_energy_eV": {"straining_the_slab": 1.55, "straining_the_adsorbate": 1.6, "between_its_periodic_images_without_the_slab": -0.01, "joining_the_two_in_those_shapes": -4.93}, "rVV10's_term_within_the_whole_eV": -0.81, "bader_charges_e": {"net_on_the_adsorbate's_atoms": -1.29, "at_its_closest_bonds_before_and_after": {"adsorbate C (which had bonds to 1 O and 1 Ru)": [0.99, 0.56], "adsorbate O (which had bonds to 1 C)": [-1.2, -1.26], "surface Ti (which had 5 N among its neighbours)": [1.84, 1.92]}}, "dipole_of_the_free_adsorbate_debye": 3.46, "work_function_clean_and_covered_eV": [2.78, 3.27], "d_band_centre_of_the_clean_site_from_the_fermi_level_eV": {"Ti": 0.83}, "other_relaxed_structures": [{"binding": "2 of its O are each bonded to 1 Ti of the surface; 2 of its C are each bonded to 1 Ti of the surface.", "closest_bonds": ["adsorbate O (which had bonds to 1 C) to surface Ti (which had 5 N among its neighbours), 2.14 Å", "adsorbate O (which had bonds to 1 C) to surface Ti (which had 5 N among its neighbours), 2.14 Å"], "energy_from_the_same_zero_eV": -1.79}, {"binding": "Its H is near enough to the surface's Ti for a long or partial bond.", "closest_bonds": ["adsorbate H (which had bonds to 1 C) to surface Ti (which had 5 N among its neighbours), 2.38 Å"], "energy_from_the_same_zero_eV": -0.96}], "structure": {"about": "In Å, from the slab's nearest atom, with z along the outward normal.", "cell_ang": [[10.77, 0.0, 0.0], [0.0, 10.77, 0.0], [0.0, 0.0, 27.0]], "adsorbate": ["Ru -1.41 -2.63 3.30", "C -1.04 -1.24 5.02", "C -2.38 -1.08 4.58", "C -2.87 0.25 4.07", "C -3.20 -2.25 4.57", "C -4.61 -2.25 4.06", "C -2.58 -3.46 5.02", "H -0.36 -0.41 4.86", "H -0.81 -1.86 5.88", "H -2.03 0.87 3.76", "H -3.56 0.16 3.23", "H -3.39 0.78 4.88", "H -4.77 -1.56 3.23", "H -5.30 -1.96 4.86", "H -4.90 -3.25 3.73", "H -3.13 -4.38 4.85", "H -1.93 -3.46 5.88", "C -0.78 -1.25 2.11", "O -0.18 -0.19 2.13", "C -2.44 -3.74 2.11", "O -3.19 -4.70 2.13", "C 0.12 -3.66 2.96", "O 1.00 -4.25 2.45"], "nearest_atoms_of_the_slab": ["Ti 0.00 0.00 0.00", "Ti -3.30 -4.95 0.00", "Ti -1.65 -2.47 0.37", "Ti 0.87 -4.15 -0.04", "N 0.48 -2.10 -0.01", "N -1.18 -4.58 -0.01", "N -2.11 -0.38 -0.01", "N -3.76 -2.86 -0.01", "N -0.40 2.08 0.04", "N -5.38 -5.38 0.04", "N 2.93 -3.72 0.04", "N 1.27 -6.23 0.03", "N 2.09 0.42 0.04", "N -2.88 -7.04 0.04", "Ti -4.14 -0.81 -0.10", "N -6.20 -1.23 0.05", "N -4.55 1.26 0.05", "Ti -5.79 -3.31 -0.10", "Ti -2.48 1.68 -0.10", "Ti 2.51 -1.65 -0.10", "Ti 3.33 -5.80 -0.10", "Ti -0.81 -6.63 -0.10"]}}, "as_the_other_functionals_relaxed_it": {"rev-vdW-DF2": {"lattice_longer_by_percent": 0.1, "bond_from_its_O_to_Ti_ang": 2.16}, "vdW-DF2": {"lattice_longer_by_percent": 2.5, "binding": "2 of its O are each bonded to 1 Ti of the surface; 2 of its C are each bonded to 1 Ti of the surface. Within the slab 1 Ti–N bond opened.", "bond_from_its_O_to_Ti_ang": 2.22}}, "orbital_levels_from_the_vacuum_eV": {"about": "An empty level within 1.2 eV of the vacuum is left out.", "r²SCAN+rVV10": {"free_adsorbate": {"highest_filled": -5.77, "lowest_empty": -1.55}}}, "runs_below": "They are those on the slab with its adsorbate, and any that ran out of memory. The references' had like inputs, and are left out with their warnings. The first steps were stopped after six on purpose, which our DFT code can call a failure.", "run_times": ["relaxations with a learned potential, and not DFT (127 atoms): 62 s on one shared H100.", "search for poses with the learned potential PET-MAD-S 1.6.0 and D3, 2 runs (127 atoms): 1,005 to 1,060 s each on 16 vCPUs (AMD EPYC, Intel Xeon).", "r²SCAN+rVV10 first steps from several poses in our DFT code, 4 runs (127 atoms): 581 to 1,224 s each on 8 vCPUs (AMD EPYC, Intel Xeon).", "r²SCAN+rVV10 relaxation in our DFT code, 3 runs (127 atoms): 208 to 977 s each on 8 vCPUs (AMD EPYC).", "r²SCAN+rVV10 single point in our DFT code, 3 runs (127 atoms): 208 to 1,121 s each on 16 vCPUs (AMD EPYC).", "run in our DFT code that needed more memory: 362 s on 8 vCPUs (AMD EPYC).", "rev-vdW-DF2 relaxation in our DFT code (127 atoms): 551 s on 8 vCPUs (AMD EPYC).", "rev-vdW-DF2 single point in our DFT code (127 atoms): 83 s on 16 vCPUs (AMD EPYC).", "vdW-DF2 relaxation in our DFT code (127 atoms): 858 s on 8 vCPUs (AMD EPYC).", "vdW-DF2 single point in our DFT code (127 atoms): 116 s on 16 vCPUs (AMD EPYC)."]}